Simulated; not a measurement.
{"formula": "Y3Cu2Zn", "space_group": "P-3m1", "property": "Bader charges", "method": {"name": "r²SCAN, with Bader's analysis of the density", "program": "our DFT code", "known_error": "In our tests on over 100 crystals, our DFT code's and VASP's mean charges of an element differed by 0.01 e in the median, and by about 0.3 e at most, in perchlorates, where our DFT code's match a calculation with all the electrons."}, "notes": ["Sites are numbered by element in the order of the structure's list, and are given only where an element's atoms differ by 0.05 e or more.", "A Bader charge is not an oxidation state: in a salt it's usually smaller, and in an alloy it also counts how the atoms share the space.", "Our own script averages the atoms' charges, and gives any maximum of the density on a bond between two like atoms of a non-metal or metalloid to those atoms.", "Electrons between the atoms, as in an electride, count as an atom's unless the density has a maximum there."], "caution": "The crystal's structure or ground state is in some doubt; see the notes after the results.", "structure": {"cell": {"a": 4.945, "c": 12.109}, "sites": [["Y", "2c", 0, 0, 0.2456], ["Y", "2d", "1/3", "2/3", 0.079], ["Y", "2d", "1/3", "2/3", 0.5829], ["Cu", "1a", 0, 0, 0], ["Cu", "1b", 0, 0, 0.5], ["Cu", "2d", "1/3", "2/3", 0.8284], ["Zn", "2d", "1/3", "2/3", 0.3296]], "relaxed_in": "r²SCAN", "starting_structure": "a calculated one from the Alexandria database"}, "values": {"mean_charges_e": {"Y": 1.5, "Cu": -1.53, "Zn": -1.43}, "charges_of_unlike_sites_e": {"Cu1": -1.57, "Cu2": -1.52, "Cu3": -1.52}, "mean_basin_volumes_Å3": {"Y": 17.0, "Cu": 25.5, "Zn": 26.1}}, "ground_state": {"method": "r²SCAN", "program": "our DFT code", "energy_above_hull_meV_per_atom": 19, "magnetic_order": "none"}, "notes_on_the_results": {"notes": ["The remaining notes are on the crystal's structure and ground state.", "Another structure of this formula, one from Alexandria in space group P4/mmm, lies 5 meV per atom below the crystal."]}, "run_times": {"this_property": ["Our DFT code, r²SCAN single point with Bader charges (12 atoms, 400 k-points): 32 s on 4 vCPUs (AMD EPYC)."]}}